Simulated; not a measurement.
{"formula": "Cr2MnRu", "space_group": "P4mm", "property": "Mössbauer parameters", "of": {"nucleus": "99Ru"}, "method": {"name": "r²SCAN", "program": "dft", "known_error": "In our tests its isomer shifts missed 11 measured ones by 0.06 mm/s on average, of a range of 1.9."}, "notes": ["The parameters are for atoms at rest. Velocities are for the γ ray of 89.4 keV. The coupling is eQVzz, for the excited level's tabulated quadrupole moment Q of +231 mb (Stone, IAEA, INDC(NDS)-0833, 2021).", "The hyperfine field rests on the calculated magnetic order, leaves out its orbital and dipolar parts, which can be as large, and isn't given as a value. In our tests on two oxides, with parallel spins, it was 0.9 and 2.9 times the measured one.", "The isomer shift is against Ru metal, from the density at the nucleus by a straight line that is fitted to the measured shifts of 11 sites. Four of those are complex ions, which we calculated in salts of our own choice. We haven't compared this nucleus's calculated couplings with measured ones.", "The gradients are those of the magnetic state, whose order, uneven filling of the orbitals or slight distortion can give a site a gradient or an asymmetry that the structure's symmetry forbids.", "The remaining notes are on the crystal's structure and ground state.", "r²SCAN puts the magnetic metals Cr, Fe and Co too low in energy beside many of their compounds, so one that has been made can seem unstable, most of all where that element is among its competing phases.", "r²SCAN can give a metal moments that are too large, or that the real one lacks, and can choose the wrong order.", "r²SCAN's large moments on Cr made several metals' volumes over 5% too large in our tests."], "structure": {"cell": {"a": 2.992, "c": 6.006}, "sites": [["Cr", "1a", 0, 0, 0], ["Cr", "1b", 0.5, 0.5, 0.249], ["Mn", "1a", 0, 0, 0.497], ["Ru", "1b", 0.5, 0.5, 0.7573]], "relaxed_in": "r²SCAN", "starting_structure": "a calculated one from the Alexandria database"}, "values": {"sites": {"Ru": {"isomer_shift_mm_per_s": -0.09, "quadrupole_coupling_mm_per_s": -0.29, "Vzz_1e21_V_per_m2": -3.77, "asymmetry": 0, "Vzz_axis": "along c", "contact_hyperfine_field_T": null}}}, "ground_state": {"method": "r²SCAN", "program": "dft", "energy_above_hull_meV_per_atom": 83, "magnetic_order": "ferrimagnetic"}, "notes_on_the_results": {"notes": ["At Ru the calculation gives a contact hyperfine field of −38.9 T, counted as positive along the crystal's net spin moment.", "By Löwdin's projections, Ru's d orbitals hold 7.44 electrons, and dxy + dx²−y² − (dxz + dyz)/2 − dz² is −0.17, with z along the axis of Vzz. These counts move charge from anions to cations, so they compare only between sites with like neighbours, and to about 0.03 electron. A positive imbalance makes Vzz more positive, but uneven p orbitals, which aren't counted, often outweigh it."]}, "run_times": {"this_property": ["r²SCAN single point with electric field gradients, 2 runs (4 atoms, spin-polarised): 70 s (7,056 k-points) and 2.9 min (17,576 k-points) on 16 vCPUs (Intel Xeon).", "r²SCAN single point (4 atoms, 3,872 k-points, spin-polarised): 3.5 min on 4 vCPUs (Intel Xeon).", "Together these used 79 vCPU-minutes."]}}